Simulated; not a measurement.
{"material": "Sc on GaN(000-1)", "family": "contacts to nitride semiconductors", "design": {"semiconductor": "GaN", "face": "(000-1)", "contact": "Sc"}, "name": "Sc on GaN(000-1)", "semiconductor": "GaN", "semiconductor_face": "(000-1)", "contact": "Sc", "contact_structure": "hcp", "contact_space_group": "P6_3/mmc", "spin": "none, so any magnetic order is left out", "terminating_element": null, "segregated_element": null, "method": "Periodic cells of alternating semiconductor and contact, each with two interfaces and its own orientation of the contact, which takes the strain. The learned potential PET-MAD chose each cell's endings and arrangement. Our DFT code then relaxed all but the semiconductor's middle in r²SCAN (PAW, 480 eV). A barrier joins r²SCAN's Fermi level to the bulk's HSE06 band edges through the electrostatic potential in that middle, with spin–orbit coupling in the valence edge. It is the named face's, and the interface energy is the mean of that face's and the opposite one's. The interface energy is against the bulk semiconductor and the strained contact, whose strain energy is the learned potential's, at the chemical potentials given, and against the pure element for any added atoms. A relaxation has settled once its forces are under 0.12 eV/Å and the next step promises under 0.03 eV, or once they are under 0.35 eV/Å and two steps have gained under 0.03 eV.", "check_against_measurements": {"summary": "This method failed its comparison with measurements on such contacts. Against published electron barriers of 13 contacts on GaN and AlN, it was 1.16 eV off (root mean square), though studies of n-type and p-type layers differ by more than that among themselves. Within one study, the difference between two contacts was 1.00 eV off, which is worse than the 0.42 eV of predicting none. AlGaN₂, BN, most compounds and interface energies are unchecked. That comparison came before the search was made to favour stoichiometric faces, and a rerun of most of its cases was still worse than predicting none. The calculated gaps of GaN and AlN are 3.15 and 5.61 eV, against a measured 3.43 (Liu et al., MRS Proceedings) and 6.02 (Physical Review B 82, 075208, 2010). So these values are this method's, and aren't known to be a real contact's.", "properties": {}}, "notes": ["on this polar face the barrier is rough, as the potential's slope in the semiconductor's middle is followed in a straight line to the face", "every interface is clean and at 0 K; the search lets the outer 3 to 4 Å of each crystal mix, which for a reactive metal can take up most or all of the contact, as that may be only 11 Å thick", "the search is short and can miss the lowest arrangement, and the barriers have no image lowering or band bending", "the k-mesh is shifted to leave out the zone's centre, so states at a band's very edge aren't sampled; a negative barrier means that the Fermi level lies in the band, and its size is rough", "VASP supplied the band edges' small steps from the k-mesh to the true extrema, and the spin–orbit shift", "the search could add or remove outer atoms, so the element that meets the contact needn't be the one that usually ends this face"], "caution": "Some of these results are doubtful; see the notes after them.", "electron_barrier_eV": 0.91, "hole_barrier_eV": 2.25, "hse06_band_gap_eV": 3.15, "interface_energy_J_per_m2": -5.45, "values_are": "means over the cells", "cells_without_a_result": 0, "barrier_standard_error_eV": 0.27, "barrier_standard_error_is": "from the 0.27 eV by which such a contact's cells usually scatter", "chemical_potentials_against_the_elements_eV": {"Ga": -0.65, "N": -0.65, "Sc": 0.0}, "cells": [{"contact_face": "(0001)", "contact_strains_percent": [-4.2, -4.2], "area_angstrom2": 26.4, "formula": "Ga25N27Sc22", "electron_barrier_eV": 0.91, "hole_barrier_eV": 2.25, "interface_energy_J_per_m2": -5.45, "rough_electron_barrier_at_the_opposite_face_eV": 2.06, "k_mesh": [6, 6, 1], "largest_force_eV_per_angstrom": 0.051, "relaxation_settled": true, "thickest_mixed_layer_angstrom": 4.7, "contact_atoms": 22, "contact_atoms_over_3.6_angstrom_from_the_semiconductors": 9, "structure_from_the_learned_potential": {"lattice_angstrom": [[4.783, 2.761, 0.0], [-4.783, 2.761, 0.0], [2.198, -0.548, 40.726]], "species": ["Sc", "Sc", "Sc", "N", "N", "Sc", "Sc", "Sc", "N", "N", "Ga", "Ga", "Ga", "N", "N", "Ga", "Ga", "Ga", "N", "N", "N", "Ga", "Ga", "Ga", "N", "N", "N", "Ga", "Ga", "Ga", "N", "N", "N", "Ga", "Ga", "Ga", "N", "N", "N", "Ga", "Ga", "Ga", "N", "N", "N", "Ga", "Ga", "Ga", "N", "N", "N", "Ga", "Ga", "Sc", "Ga", "Ga", "Sc", "Sc", "Sc", "N", "N", "N", "Sc", "Sc", "Sc", "Sc", "Sc", "Sc", "Sc", "Sc", "Sc", "Sc", "Sc", "Sc"], "cartesian_positions_angstrom": [[0.192, 3.79, -13.483], [-1.487, 0.913, -13.402], [1.638, 1.017, -13.407], [-4.683, 2.806, -12.167], [1.688, 2.818, -12.164], [0.194, 1.871, -10.826], [3.316, 1.977, -10.835], [-3.229, 1.81, -10.823], [-0.006, 3.671, -9.927], [-1.612, 2.747, -7.467], [-0.002, 3.676, -8.011], [-3.182, 3.683, -8.216], [-1.587, 0.916, -8.22], [-4.78, 2.776, -7.46], [1.612, 2.752, -7.458], [-1.605, 2.753, -5.512], [0.001, 0.012, -5.508], [1.606, 2.755, -5.507], [-3.188, 3.68, -4.865], [3.19, 3.681, -4.864], [-0.001, 3.68, -4.883], [-3.188, 3.682, -2.917], [3.188, 3.682, -2.917], [0.0, 3.682, -2.917], [-1.594, 2.761, -2.277], [0.0, 0.0, -2.277], [1.594, 2.761, -2.277], [-1.594, 2.761, -0.32], [0.0, 0.0, -0.32], [1.594, 2.761, -0.32], [-3.188, 3.682, 0.32], [3.188, 3.682, 0.32], [0.0, 3.682, 0.32], [-3.188, 3.682, 2.277], [3.188, 3.682, 2.277], [0.0, 3.682, 2.277], [-1.594, 2.761, 2.917], [0.0, 0.0, 2.917], [1.594, 2.761, 2.917], [-1.592, 2.769, 4.869], [0.006, 0.002, 4.869], [1.59, 2.762, 4.851], [-3.187, 3.695, 5.519], [3.178, 3.678, 5.491], [0.01, 3.681, 5.519], [3.152, 3.664, 7.42], [0.027, 3.674, 7.469], [1.598, 0.953, 7.47], [-0.005, 5.528, 8.035], [-1.595, 2.76, 8.035], [1.598, 2.767, 8.235], [-0.162, 0.312, 9.937], [-1.403, 2.468, 9.937], [1.567, 2.75, 10.414], [-3.172, 2.685, 11.66], [-0.861, 4.202, 11.664], [-0.881, 1.339, 13.705], [2.318, 1.341, 13.899], [0.721, 4.107, 13.899], [2.341, 3.198, 15.008], [0.679, 0.428, 15.035], [-0.89, 3.145, 15.035], [0.697, 2.248, 16.271], [3.903, 2.273, 16.281], [-2.462, 2.25, 16.282], [-0.87, 1.343, 19.135], [0.728, 4.104, 19.136], [2.32, 1.345, 19.136], [0.725, 0.426, 21.823], [2.318, 3.188, 21.824], [-0.87, 3.189, 21.823], [-0.87, 1.35, 24.506], [0.718, 4.117, 24.508], [2.318, 1.343, 24.507]]}, "structure_relaxed_in_r2scan": {"lattice_angstrom": [[4.783, 2.761, 0.0], [-4.783, 2.761, 0.0], [2.218, -0.542, 40.687]], "species": ["Sc", "Sc", "Sc", "N", "N", "Sc", "Sc", "Sc", "N", "N", "Ga", "Ga", "Ga", "N", "N", "Ga", "Ga", "Ga", "N", "N", "N", "Ga", "Ga", "Ga", "N", "N", "N", "Ga", "Ga", "Ga", "N", "N", "N", "Ga", "Ga", "Ga", "N", "N", "N", "Ga", "Ga", "Ga", "N", "N", "N", "Ga", "Ga", "Ga", "N", "N", "N", "Ga", "Ga", "Sc", "Ga", "Ga", "Sc", "Sc", "Sc", "N", "N", "N", "Sc", "Sc", "Sc", "Sc", "Sc", "Sc", "Sc", "Sc", "Sc", "Sc", "Sc", "Sc"], "cartesian_positions_angstrom": [[0.151, 3.764, -13.466], [-1.501, 0.891, -13.424], [1.625, 1.004, -13.417], [-4.702, 2.802, -12.146], [1.674, 2.803, -12.146], [0.145, 1.872, -10.804], [3.291, 1.951, -10.799], [-3.222, 1.819, -10.815], [0.009, 3.683, -9.922], [-1.609, 2.751, -7.458], [0.004, 3.682, -7.984], [-3.174, 3.686, -8.233], [-1.581, 0.928, -8.23], [-4.773, 2.787, -7.46], [1.623, 2.754, -7.46], [-1.606, 2.754, -5.512], [0.006, 0.019, -5.513], [1.615, 2.755, -5.513], [-3.184, 3.684, -4.856], [3.194, 3.684, -4.856], [0.004, 3.683, -4.88], [-3.188, 3.682, -2.917], [3.188, 3.682, -2.917], [0.0, 3.682, -2.917], [-1.594, 2.761, -2.277], [0.0, 0.0, -2.277], [1.594, 2.761, -2.277], [-1.594, 2.761, -0.32], [0.0, 0.0, -0.32], [1.594, 2.761, -0.32], [-3.188, 3.682, 0.32], [3.188, 3.682, 0.32], [0.0, 3.682, 0.32], [-3.188, 3.682, 2.277], [3.188, 3.682, 2.277], [0.0, 3.682, 2.277], [-1.594, 2.761, 2.917], [0.0, 0.0, 2.917], [1.594, 2.761, 2.917], [-1.594, 2.766, 4.869], [0.004, -0.002, 4.869], [1.588, 2.758, 4.852], [-3.188, 3.691, 5.514], [3.177, 3.676, 5.488], [0.008, 3.678, 5.514], [3.156, 3.664, 7.421], [0.018, 3.673, 7.469], [1.594, 0.942, 7.469], [-0.008, 5.524, 8.037], [-1.598, 2.755, 8.036], [1.596, 2.763, 8.213], [-0.16, 0.308, 9.954], [-1.412, 2.468, 9.952], [1.581, 2.751, 10.353], [-3.171, 2.698, 11.685], [-0.842, 4.185, 11.675], [-0.882, 1.343, 13.721], [2.317, 1.339, 13.934], [0.715, 4.115, 13.937], [2.347, 3.205, 15.026], [0.688, 0.433, 15.066], [-0.887, 3.157, 15.065], [0.705, 2.26, 16.318], [3.908, 2.282, 16.33], [-2.459, 2.26, 16.331], [-0.876, 1.342, 19.191], [0.719, 4.1, 19.17], [2.312, 1.343, 19.172], [0.724, 0.421, 21.831], [2.312, 3.179, 21.842], [-0.868, 3.18, 21.833], [-0.866, 1.353, 24.456], [0.718, 4.11, 24.458], [2.316, 1.346, 24.458]]}}], "notes_on_the_results": {"known_limit": "This design's search didn't favour stoichiometric faces.", "notes": ["the chemical potentials given are in the middle of the range that the two crystals allow; the search could add or remove atoms at those, as if from a reservoir, and the interface energy includes what that gained; had the two crystals been their only source, with pure elements left over, the same cells would give about −5.1 J/m², or less if those elements reacted in turn", "in its cell the two crystals have mixed, so the interface isn't abrupt: the barrier there is that of the mixed layer found, and not of the contact's own crystal and face, and the interface energy includes the heat of that reaction, as far as this thin cell and short search let it go"]}, "run_times": ["structure search with the learned potential PET-MAD, 3 runs (74 to 164 atoms): 351 to 762 s each on 16 vCPUs (AMD EPYC).", "r²SCAN relaxation in our DFT code (74 atoms): 108 s on 16 vCPUs (Intel Xeon).", "r²SCAN single point in our DFT code (74 atoms): 226 s on 16 vCPUs (AMD EPYC)."]}